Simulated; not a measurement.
{"formula": "PdCl2", "space_group": "R-3", "property": "refractive index and optical absorption", "method": {"name": "r²SCAN+rVV10 by independent particles, moved to HSE06's gap, without excitons, local fields, phonons or spin–orbit coupling", "program": "dft", "known_error": "In our tests on three crystals of molecules or rare-gas atoms the refractive index was 6 to 9% too high, partly because their relaxed cells are denser than the measured ones."}, "notes": ["If this gap lies between the filled and the empty d levels of Pd, excitations within that shell can absorb light far below it.", "The onsets rest on HSE06's gap, which is too narrow in such crystals, and leave out excitons, which lower a real edge and so take back much of that error, or reverse it. In our two tests, that gap lay 0.3 and 0.4 eV above the measured edge of absorption.", "Coordinates of k are in the reciprocal axes of the conventional cell.", "The remaining notes are on the crystal's structure and ground state.", "Another structure of this formula may hold other molecules, as an isomer does, and then isn't a form of the same compound."], "caution": "The crystal's structure or ground state is in some doubt; see the notes after the results.", "structure": {"cell": {"a": 12.916, "c": 8.536}, "sites": [["Pd", "18f", 0.0582, 0.1669, 0.3392], ["Cl", "18f", 0.0507, 0.7768, 0.5017], ["Cl", "18f", 0.0586, 0.1677, 0.8169]], "relaxed_in": "r²SCAN+rVV10", "starting_structure": "a calculated one from the Materials Project"}, "values": {"refractive_index_at_long_wavelengths": 2.42, "electronic_permittivity": 5.84, "refractive_index_at_589_nm": 2.73, "refractive_index_at_589_nm_by_polarisation": {"across c": 2.75, "along c": 2.69}, "birefringence_at_long_wavelengths": 0.038, "birefringence_at_589_nm": 0.061, "abbe_number": null, "onset_of_direct_absorption_at_1_per_μm_eV": 2.69, "onset_above_band_gap_eV": 0.15, "onset_of_direct_absorption_at_10_per_μm_eV": 2.76, "direct_absorption_at_589_nm_per_μm": 0, "efficiency_of_an_ideal_solar_cell_0.5_μm_thick_by_direct_absorption_percent": 8.9}, "measured": ["Measured on PdCl2 (monoclinic, P21/c): refractive index 1.75 (at 589 nm, least principal value).", "Measured on PdCl2 (monoclinic, P21/c): refractive index 2.5 (at 589 nm, greatest principal value).", "Measured on PdCl2 (monoclinic (?)): refractive index 1.75 (at 589 nm, least principal value).", "Measured on PdCl2 (monoclinic (?)): refractive index 2.04 (at 589 nm, middle principal value).", "Measured on PdCl2 (monoclinic (?)): refractive index 2.5 (at 589 nm, greatest principal value).", "Measured on PdCl2 (monoclinic, P21/c): refractive index 2.04 (at 589 nm, middle principal value)."], "ground_state": {"method": "r²SCAN+rVV10", "program": "dft", "energy_above_hull_meV_per_atom": 5, "magnetic_order": "none"}, "notes_on_the_results": {"notes": ["Every transition is moved up by 1.24 eV, which makes the least direct gap 2.63 eV, as in HSE06. The band gap in HSE06 is 2.54 eV, and without phonons nothing is absorbed between the two.", "The transition across r²SCAN+rVV10's least direct gap, at the zone-boundary point k = (0, 1, 0.5), is forbidden or nearly so: its Kane energy 2|p|²/m is under 0.01 eV. The first transition at that point whose mean Kane energy is 1 eV or more lies 1.88 eV higher.", "The polarisations' onsets lie close together: their spread, from where one reaches 1 per μm to where all do, is 0.04 eV.", "Up to 10 eV, the mean ε₂, smoothed by 0.1 eV, has peaks of 10 at 3.2 eV, 5.5 at 4.4 eV, 7.0 at 5.7 eV and 6.1 at 6.4 eV.", "The mean index rises by 0.4585 from 656 to 486 nm, for an Abbe number of 3.8, which doesn't count, since the crystal absorbs at or near those wavelengths.", "Sunlight (AM1.5G) offers 5.7 mA/cm² above the band gap of 2.54 eV, of which a film 500 nm thick on a mirror, with no reflection at its front, absorbs 4.3 by direct transitions. With only the radiative loss of a perfect absorber with that gap, a film's efficiency would be 8.9%.", "The remaining notes are on the crystal's structure and ground state.", "The crystal lies 5 meV per atom above another structure of this formula, one from the Materials Project in space group P2_1/c.", "In our tests on crystals of molecules, so narrow a gap in r²SCAN+rVV10 was typically 25 to 40% narrower than HSE06's."]}, "run_times": {"this_property": ["HSE06 single point with band energies (18 atoms, 54 k-points, bands at 3 k-points): 40 s on 16 vCPUs (AMD EPYC).", "r²SCAN+rVV10 single point with independent-particle optics (18 atoms, 54 k-points, 203 bands, k·p interpolation between the k-points): 2.1 min on 4 vCPUs (Intel Xeon).", "r²SCAN+rVV10 single point with independent-particle optics (18 atoms, 54 k-points, 1 k-point for the optics, 57 empty bands): 59 s on 4 vCPUs (Intel Xeon).", "Together these used 23 vCPU-minutes."]}}